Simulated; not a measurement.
{"formula": "Pd2SnTe", "space_group": "P-6m2", "property": "electric field gradients and quadrupole couplings", "method": {"name": "r²SCAN", "program": "our DFT code", "known_error": "In our tests on 74 crystals, 83 quadrupole couplings of various elements lay typically 10% from the measured ones, and within 25% four times in five, though small ones can be far off."}, "notes": ["The gradients are for atoms at rest. Vzz is the tensor's principal value of largest size. A coupling is the size of eQVzz/h, for the isotope's tabulated quadrupole moment Q (Stone, IAEA, INDC(NDS)-0833, 2021).", "Spin–orbit coupling is left out, which can move the gradients at and beside Sn and Te. In our tests it moved some heavy elements' by next to nothing, and Bi's in Bi₂Se₃ by over half.", "The gradient at Pd is what is left of large parts that cancel. In our repeats of gradients over 0.3 × 10²¹ V/m² that passed our other checks, our DFT code's and VASP's sizes differed by over a quarter at 3 of 36 sites of Pd and 12 of 55 of Pt."], "caution": "Some of these results are doubtful; see the notes after them.", "values": {"sites": {"Pd": {"Vzz_1e21_V_per_m2": -5.14, "asymmetry": 0.0, "Vzz_axis": "along c (towards a neighbouring Pd)", "isotope": "105Pd", "quadrupole_coupling_size_MHz": 82.0, "highest_NQR_line_MHz": 24.6}, "Sn": {"Vzz_1e21_V_per_m2": 12.1, "asymmetry": 0.0}, "Te": {"Vzz_1e21_V_per_m2": null}}}, "structure": {"cell": {"a": 4.108, "c": 5.726}, "sites": [["Pd", "2g", 0, 0, 0.2429], ["Sn", "1c", "1/3", "2/3", 0], ["Te", "1f", "2/3", "1/3", 0.5]], "relaxed_in": "r²SCAN", "starting_structure": "a calculated one, made by putting other elements into a structure from the Materials Project or the Crystallography Open Database and relaxing it with the learned potential PET-OMat"}, "ground_state": {"method": "r²SCAN", "program": "our DFT code", "energy_above_hull_meV_per_atom": 6, "magnetic_order": "none"}, "notes_on_the_results": {"notes": ["In 10²¹ V/m², Vzz comes out as −0.53 (asymmetry 0.00) at Te. That isn't given as a value, since it changes much with the k-points.", "By Löwdin's projections, Pd's d orbitals hold 9.34 electrons, and dxy + dx²−y² − (dxz + dyz)/2 − dz² is −0.01, with z along the axis of Vzz. These counts move charge from anions to cations, so they compare only between sites with like neighbours, and to about 0.03 electron. A positive imbalance makes Vzz more positive, but uneven p orbitals, which aren't counted, often outweigh it.", "At Sn, a coarser mesh of k-points may change the gradient by up to a quarter, or by 0.04 × 10²¹ V/m² where it is small."]}, "run_times": {"this_property": ["Our DFT code, r²SCAN single point with electric field gradients (4 atoms, 14,580 k-points): 22 s on 16 vCPUs (AMD EPYC).", "Our DFT code, r²SCAN single point with electric field gradients (4 atoms, 5,600 k-points): 33 s on 4 vCPUs (AMD EPYC).", "Our DFT code, r²SCAN single point (4 atoms, 3,072 k-points): 19 s on 4 vCPUs (AMD EPYC).", "Together these used 9.3 vCPU-minutes."]}}